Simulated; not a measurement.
{"formula": "La2PdAg2", "space_group": "Amm2", "property": "relaxed structure and formation energy", "method": {"name": "r²SCAN", "program": "dft", "known_error": "On alloys and other crystals with few anions or none in our tests, it missed measured formation enthalpies by 0.05 eV per atom and volumes by 1.5% on average. Its competing phases and elements may have used any of our builds. Put on one zero, their energies agreed within 0.13 meV per atom in nine of ten, but about one magnetic run in fifty ended in another state."}, "notes": ["A learned potential took the relaxation's first steps, and DFT finished it. No distortion of lower symmetry was looked for, except any that an order of spins or orbitals brings, so the crystal may be unstable against one.", "The hull is built from a list of measured and predicted phases of these elements, in the same method. Most of those were relaxed by a learned potential and then loosely by DFT, which in a few left the potential's cell as it was.", "In our tests the cohesive energies of 22 transition metals missed by 0.4 eV per atom on average, and a compound carries its elements' errors in proportion.", "The states at the Fermi level are averaged over about 0.1 eV.", "A label such as La1 counts that element's sites, in the structure's order.", "The formation energy is relative to double hcp La, fcc Pd (ferromagnetic in r²SCAN, unlike the real metal; the moments lower that metal by about 10 meV per Pd atom) and fcc Ag.", "Our list of phases has no other structure of this formula, so none was compared."], "structure": {"cell": {"a": 3.925, "b": 4.25, "c": 15.155}, "sites": [["La", "2a", 0, 0, 0], ["La", "2a", 0, 0, 0.2484], ["Pd", "2b", 0.5, 0, 0.4393], ["Ag", "2b", 0.5, 0, 0.6283], ["Ag", "2b", 0.5, 0, 0.8223]], "relaxed_in": "r²SCAN", "before_relaxation": {"source": "a calculated one from the Alexandria database", "space_group": "Amm2", "cell": {"a": 3.887, "b": 4.318, "c": 15.268}, "sites": [["La", "2a", 0, 0, 0], ["La", "2a", 0, 0, 0.2491], ["Pd", "2b", 0.5, 0, 0.4381], ["Ag", "2b", 0.5, 0, 0.6281], ["Ag", "2b", 0.5, 0, 0.8221]]}}, "values": {"formation_energy_eV_per_atom": -0.464, "energy_above_hull_meV_per_atom": 53, "cohesive_energy_eV_per_atom": 4.0, "band_gap_eV": 0.0, "states_at_fermi_level_per_eV_per_atom": 0.6, "unenhanced_sommerfeld_coefficient_mJ_per_K2_per_mol_of_atoms": 1.41, "density_g_per_cm3": 7.88, "volume_Å3_per_atom": 25.28, "magnetic_order": "none", "dimensions_of_bonding": 3, "is_polar": true, "nearest_neighbours_Å": {"Pd–Ag": 2.77, "La–Pd": 3.04, "La–Ag": 3.1}, "neighbours": {"La1": "4 Pd at 3.04 Å, 6 Ag (2 at 3.33 and 4 at 3.49 Å) and 3 La (1 at 3.76 and 2 at 3.93 Å)", "La2": "8 Ag (4 at 3.10 and 4 at 3.42 Å), 2 Pd at 3.50 Å and 3 La (1 at 3.76 and 2 at 3.93 Å)", "Pd": "3 Ag (2 at 2.77 and 1 at 2.87 Å) and 6 La (4 at 3.04 and 2 at 3.50 Å)", "Ag1": "1 Pd at 2.87 Å, 1 Ag at 2.94 Å (Pd–Ag–Ag 180°) and 8 La (4 at 3.42 and 4 at 3.49 Å)", "Ag2": "2 Pd at 2.77 Å, 1 Ag at 2.94 Å and 6 La (4 at 3.10 and 2 at 3.33 Å)"}, "shortest_distances_of_other_pairs_Å": {"Pd–Pd": 3.93}, "lowest_mixture_of_other_formulas": [{"formula": "LaAg2", "space_group": "Imma", "share_of_atoms": 0.6, "formation_energy_eV_per_atom": -0.3, "structure_is_from": "the Materials Project"}, {"formula": "LaPd", "space_group": "Cmcm", "share_of_atoms": 0.4, "formation_energy_eV_per_atom": -0.844, "structure_is_from": "the Materials Project"}], "energy_above_that_mixture_meV_per_atom": 53}, "notes_on_the_results": {"notes": ["No lower state came from starting with parallel or opposed spins."]}, "run_times": {"relaxation_and_ground_state": ["The learned potential PET-MAD, first guess at the structure, which DFT may not use (5 atoms): 11 s on 4 vCPUs (Intel Xeon).", "r²SCAN single point, 11 runs: from 9 s (5 atoms, 270 k-points, light settings) to 30 s (10 atoms, 135 k-points, spin-polarised, light settings) on 4 vCPUs (AMD EPYC), summing to 3.2 min.", "r²SCAN single point, 2 runs (10 atoms, 144 k-points, spin-polarised, light settings): 17 to 18 s each on 16 vCPUs (AMD EPYC).", "r²SCAN relaxation (5 atoms, 320 k-points, 6 steps): 30 s on 4 vCPUs (AMD EPYC).", "r²SCAN relaxation (5 atoms, 672 k-points, 4 steps): 16 s on 16 vCPUs (AMD EPYC).", "r²SCAN single point with band energies (5 atoms, 384 k-points, bands at 302 k-points): 34 s on 4 vCPUs (AMD EPYC).", "Together these used 32 vCPU-minutes."]}}